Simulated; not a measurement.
{"formula": "Ba2CaCu3O6", "space_group": "P4/mmm", "property": "orbital make-up of the electronic states", "method": {"name": "r²SCAN+U (U = 3 eV on Cu), with Löwdin's projections of the states", "program": "our DFT code", "known_error": "In our tests on eleven compounds of Cr to Ni, VASP's U, which acts on other orbitals than our DFT code's, gave the d states 1 to 9 points more of the valence edge, in one made the lowest empty state another band's, and moved the d states' centre up by up to 0.4 eV and the anion's p down by up to 0.6 in the five where those were compared, while another choice of orbitals often changes a share by 10 to 60% of itself."}, "notes": ["Our DFT code projects the states on free atoms' orbitals, made orthogonal by Löwdin's method, and our own script averages over energy, so counts and shares are approximate.", "A shell's centre is the mean energy of the middle 80% of its filled states, over all its element's atoms, and its marks are the means around their 10% and 90% points. Its count includes its share of the bonds, so a formally empty shell has one too.", "What a shell has below the lowest energy that is counted, as in the 2s bands of N, O and F, is left out, so its count can be short.", "Energies are from the Fermi level, and states are counted down to −12 eV, or −17 for Ba 5p. A shell may have gaps between its marks, so its centre is a mean and needn't be a level. Weight in a distant band can pull a mark far out, and the centre too.", "The U lowers the filled states of the shell that it acts on and raises the empty ones, so these figures depend on its size.", "Densities of states are of both spins, and are converged to about 5%, except beside narrow peaks and in dips. Those at the Fermi level are averaged over about 0.1 eV, so beside a steep edge they take in its tail.", "The rest of the states lies in shells that aren't named, such as most elements' outer s, or in no orbital, as between the atoms. Most metals' empty p shells aren't projected on, so their neighbours' counts and shares take in part of that weight.", "The empty d shells of Ba and Ca are projected on for the shares, and not for the counts.", "The d shells of Ba and Ca are wide enough to take in part of the neighbours' states, so their weight at the Fermi level can be too high.", "These states are calculated without spin–orbit coupling, which would split Ba 5p.", "The remaining notes are on the crystal's structure and ground state.", "r²SCAN+U can choose the wrong magnetic order, or give one to a crystal that really has none."], "caution": "The crystal's structure or ground state is in some doubt; see the notes after the results.", "values": {"filled_shells": {"Ba 5p": {"electrons_per_atom": 5.9, "centre_eV": -11.01, "lower_mark_eV": -11.3, "upper_mark_eV": -10.0}, "Cu 3d": {"electrons_per_atom": 9.3, "centre_eV": -3.41, "lower_mark_eV": -5.0, "upper_mark_eV": -1.1}, "O 2p": {"electrons_per_atom": 5.2, "centre_eV": -2.25, "lower_mark_eV": -5.0, "upper_mark_eV": -0.6}}, "states_at_the_fermi_level_per_eV_per_atom": 0.39, "mean_states_per_eV_per_atom_in_ranges_from_the_fermi_level": {"−1.5 to 0 eV": 0.95, "−0.3 to 0 eV": 0.48, "0 to 0.3 eV": 0.25, "0 to 1.5 eV": 0.076}, "shares_at_the_fermi_level_percent": {"O 2p": 64, "Cu 3d": 29, "Ba 5d": 2, "the rest": 4}, "states_at_the_fermi_level_per_eV_per_atom_of_its_element": {"Ba 5d": 0.056, "Ca 3d": 0.007, "Cu 3d": 0.45, "O 2p": 0.51}}, "structure": {"cell": {"a": 3.838, "c": 12.098}, "sites": [["Ba", "2g", 0, 0, 0.2951], ["Ca", "1a", 0, 0, 0], ["Cu", "1d", 0.5, 0.5, 0.5], ["Cu", "2h", 0.5, 0.5, 0.1297], ["O", "2h", 0.5, 0.5, 0.3537], ["O", "4i", 0, 0.5, 0.1279]], "relaxed_in": "r²SCAN+U (U = 3 eV on Cu)", "starting_structure": "a calculated one, made by putting other elements into a structure from the Materials Project or the Crystallography Open Database and relaxing it with the learned potential PET-OMat"}, "ground_state": {"method": "r²SCAN+U", "program": "our DFT code", "energy_above_hull_meV_per_atom": 48, "magnetic_order": "antiferromagnetic", "kind_of_order_is_decided_in_this_method": false}, "notes_on_the_results": {"notes": ["Within 1.5 eV of the Fermi level the density of states, per eV and atom and averaged over about 0.1 eV, is highest (1.28) at −1.10 eV. It stays above half of that from −2.18 to −0.28 eV, which reaches beyond those 1.5 eV. Unaveraged, it is under 0.002, as in a gap or a very light band, from about +0.43 to +1.03 eV.", "The remaining notes are on the crystal's structure and ground state.", "The magnetic order is undecided, since the lowest states are too close to rank with confidence.", "The electrons with a U may settle in several states, and this is the lowest that a search found in this cell.", "The ground state's Fermi level lies about 0.4 eV below a gap of about 0.6 eV, with 2 holes between them for every 24 atoms.", "The crystal comes out as a metal with its U, which suits insulators: a U favours moments, and an order of charges or orbitals that would open a gap can be missed."]}, "run_times": {"this_property": ["Our DFT code, r²SCAN+U single point with density of states, 2 runs (24 atoms, 7×7×7 k-mesh, 13×13×13 k-mesh for the density of states, spin-polarised): 94 s to 1.9 min each on 16 vCPUs (AMD EPYC).", "Of these, the runs added for the analysis of the shells (methods run: r²SCAN+U) used 25 vCPU-minutes.", "Of these, the runs added for the analysis of the Fermi level (methods run: r²SCAN+U) used 31 vCPU-minutes.", "A calculation may also rest on runs that weren't added for it."]}}